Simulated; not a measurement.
{"formula": "In3Sn", "space_group": "P4/mmm", "property": "surface energy and work function", "of": {"face": "(1 1 1)", "termination": "In3Sn, with In3Sn at 2.73 Å beneath it as cut"}, "method": {"name": "r²SCAN on a slab", "program": "dft"}, "notes": ["The cut breaks 15.4 In–In (3.30 to 3.45 Å) and 15.4 In–Sn (3.30 to 3.45 Å) bonds per nm², for the two new faces together.", "The slab is bare and stoichiometric. A learned potential (PET-OMat) chose its cut and starting positions, from which r²SCAN relaxed it.", "The values leave out spin–orbit coupling.", "The remaining notes are on the crystal's structure and ground state.", "r²SCAN puts grey tin, the reference for Sn, about 0.1 eV per atom too far below white tin, the metal (against the real difference in Mehl et al., arXiv:2010.07168). So a metal's formation energy can be about 0.1 eV too high for each Sn atom, as our fit to measured intermetallics also finds, with a wide scatter. That changes its energy above the hull only where elemental Sn is a competing phase."], "caution": "Some of these results are doubtful; see the notes after them.", "values": {"surface_energy_J_per_m2": null, "work_function_eV": null}, "structure": {"cell": {"a": 4.88, "c": 4.458}, "sites": [["In", "1a", 0, 0, 0], ["In", "2e", 0, 0.5, 0.5], ["Sn", "1c", 0.5, 0.5, 0]], "relaxed_in": "r²SCAN", "starting_structure": "a calculated one from the Alexandria database", "slab": {"atoms": 24, "thickness_A": 16.4, "surface_cell": {"a": 6.61, "b": 6.61, "gamma": 62.9}}}, "ground_state": {"method": "r²SCAN", "program": "dft", "energy_above_hull_meV_per_atom": 73, "magnetic_order": "none"}, "notes_on_the_results": {"notes": ["More than 3.5 Å below the face, neighbouring atoms move 1.6 Å against each other as the slab relaxes, so it may no longer be a piece of this crystal. So its figures are unreliable, and none is given as a value.", "The remaining notes are on the crystal's structure and ground state.", "The crystal's relaxation began in space group Pmmm with 4 atoms in the primitive cell, and ended within 0.03 Å of the higher symmetry of space group P4/mmm."], "on_the_method": {"known_error": "None applies, since it gives no value."}}, "run_times": {"this_property": ["The learned potential PET-OMat, first guess at the structure, which DFT may not use (4 atoms): 7 s on 4 vCPUs (AMD EPYC).", "The learned potential PET-OMat, screening and relaxations of candidate slabs, 3 runs (at most 112 atoms): from 31 s (1 face) to 2.8 min (13 faces) on 16 vCPUs (AMD EPYC), summing to 3.9 min.", "r²SCAN relaxation in a fixed cell, 5 runs (cell with vacuum): from 15 s (12 atoms, 64 k-points, 4 steps) to 2.9 min (24 atoms, 32 k-points, 12 steps) on 16 vCPUs, summing to 7.7 min.", "r²SCAN single point, 6 runs: from 10 s (8 atoms, 1,092 k-points) to 46 s (24 atoms, 72 k-points, cell with vacuum) on 16 vCPUs, summing to 2.4 min.", "r²SCAN single point, 4 runs: from 18 s (4 atoms, 2,160 k-points) to 50 s (12 atoms, 144 k-points, cell with vacuum) on 4 vCPUs (Intel Xeon), summing to 2.2 min.", "Together these used 3.9 vCPU-hours.", "These runs were for 5 cuts of its faces together."]}}